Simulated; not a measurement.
{"formula": "CsKCaBr4", "space_group": "I4mm", "property": "electric field gradients and quadrupole couplings", "method": {"name": "r²SCAN+rVV10", "program": "dft", "known_error": "In our tests on 74 crystals, 83 quadrupole couplings of various elements lay typically 10% from the measured ones, and within 25% four times in five, though small ones can be far off."}, "notes": ["The gradients are for atoms at rest. Vzz is the tensor's principal value of largest size. A coupling is the size of eQVzz/h, for the isotope's tabulated quadrupole moment Q (Stone, IAEA, INDC(NDS)-0833, 2021). A site's number counts its element's sites in the structure's order.", "The remaining notes are on the crystal's structure and ground state.", "The gap of a halide in r²SCAN+rVV10 is typically 25 to 35% too narrow, by our tests."], "structure": {"cell": {"a": 5.584, "c": 17.28}, "sites": [["Cs", "2a", 0, 0, 0], ["K", "2a", 0, 0, 0.2797], ["Ca", "2a", 0, 0, 0.6384], ["Br", "2a", 0, 0, 0.4717], ["Br", "2a", 0, 0, 0.8027], ["Br", "4b", 0, 0.5, 0.1457]], "relaxed_in": "r²SCAN+rVV10", "starting_structure": "a calculated one from the Alexandria database"}, "values": {"sites": {"Cs": {"Vzz_1e21_V_per_m2": -3.74, "asymmetry": 0.0, "isotope": "133Cs", "quadrupole_coupling_size_MHz": 0.31, "highest_NQR_line_MHz": 0.066}, "K": {"Vzz_1e21_V_per_m2": -0.67, "asymmetry": 0.0, "isotope": "39K", "quadrupole_coupling_size_MHz": 0.975, "highest_NQR_line_MHz": 0.488}, "Ca": {"Vzz_1e21_V_per_m2": -0.49, "asymmetry": 0.0, "isotope": "43Ca", "quadrupole_coupling_size_MHz": 0.483, "highest_NQR_line_MHz": 0.104}, "Br1": {"Vzz_1e21_V_per_m2": 4.93, "asymmetry": 0.0, "Vzz_axis": "along c (towards a neighbouring Ca)", "isotope": "79Br", "quadrupole_coupling_size_MHz": 36.8, "highest_NQR_line_MHz": 18.4}, "Br2": {"Vzz_1e21_V_per_m2": 1.99, "asymmetry": 0.0, "Vzz_axis": "along c (towards a neighbouring Ca)", "isotope": "79Br", "quadrupole_coupling_size_MHz": 14.9, "highest_NQR_line_MHz": 7.44}, "Br3": {"Vzz_1e21_V_per_m2": 5.59, "asymmetry": 0.68, "Vzz_axis": "at right angles to c (towards a neighbouring Ca)", "isotope": "79Br", "quadrupole_coupling_size_MHz": 41.8, "highest_NQR_line_MHz": 22.4}}}, "ground_state": {"method": "r²SCAN+rVV10", "program": "dft", "energy_above_hull_meV_per_atom": 53, "magnetic_order": "none"}, "notes_on_the_results": {"notes": ["By Löwdin's projections, Br1's p orbital along the axis of Vzz holds 1.84 electrons, and the two across it 1.86 each on average; Br2's p orbital along the axis of Vzz holds 1.81 electrons, and the two across it 1.90 each on average; Br3's p orbital along the axis of Vzz holds 1.79 electrons, and the two across it 1.86 each on average. These counts move charge from anions to cations, so they compare only between sites with like neighbours, and to about 0.03 electron. In our tests an imbalance of under 0.2 electron followed the gradient poorly."]}, "run_times": {"this_property": ["r²SCAN+rVV10 single point with electric field gradients (7 atoms, 147 k-points): 16 s on 4 vCPUs (Intel Xeon).", "r²SCAN+rVV10 single point (7 atoms, 147 k-points): 26 s on 4 vCPUs (Intel Xeon).", "Together these used 2.8 vCPU-minutes."]}}